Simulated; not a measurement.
{"formula": "Ti3Co5B2", "space_group": "P4/mbm", "property": "surface energy and work function", "of": {"face": "(1 1 0)", "termination": "half a plane of Ti, with TiCo2 at 0.93 Å beneath it as cut"}, "method": {"name": "r²SCAN on a slab", "program": "dft", "known_error": "In our r²SCAN tests on four faces of Fe and Ni, work functions were 0.25 to 1.0 eV too low, and Fe's mean surface energy matched measurement; other magnets' are untested."}, "notes": ["The slab was started in the crystal's magnetic order, and no other was tried at the face.", "The surface stress is rough: in our test on one face of a metal, it went from 0.8 to 1.9 N/m with the mesh and the thickness.", "The moments are sizes, for each element's outermost atoms, however deep those lie. Each is within a sphere whose radius is about 0.4 of its atom's shortest bond, so a change in that bond at the face changes the value by that alone.", "The cut leaves half of one plane on each side, and a face that ends in a whole plane can have very different values.", "The cut breaks 45.3 Ti–Co (2.46 to 2.68 Å), 11.3 Ti–Ti (3.14 to 3.20 Å) and 5.7 Ti–B (2.49 Å) bonds per nm², for the two new faces together.", "The slab is bare and stoichiometric. A learned potential (PET-OMat) chose its cut and starting positions, from which r²SCAN relaxed it. A reconstruction may have been missed, and no other thickness was tried.", "The remaining notes are on the crystal's structure and ground state.", "r²SCAN puts the magnetic metals Cr, Fe and Co too low in energy beside many of their compounds, so one that has been made can seem unstable, most of all where that element is among its competing phases.", "r²SCAN can give a metal moments that are too large, or that the real one lacks, and can choose the wrong order."], "caution": "The crystal's structure or ground state is in some doubt; see the notes after the results.", "structure": {"cell": {"a": 8.576, "c": 2.943}, "sites": [["Ti", "2a", 0, 0, 0], ["Ti", "4g", 0.1749, 0.6749, 0], ["Co", "2c", 0, 0.5, 0.5], ["Co", "8j", 0.0692, 0.2201, 0.5], ["B", "4g", 0.3784, 0.8784, 0]], "relaxed_in": "r²SCAN", "starting_structure": "a measured one from the Crystallography Open Database", "slab": {"atoms": 40, "thickness_A": 12.3, "surface_cell": {"a": 2.94, "b": 12.0, "gamma": 90.0}}}, "values": {"surface_energy_J_per_m2": 2.92, "work_function_eV": 3.74, "tensile_surface_stress_averaged_over_directions_N_per_m": 2.9, "outer_atoms_move_out_from_slab_middle_A": {"Ti": -0.06}, "moment_within_spheres_of_topmost_atoms_μB": {"Co": {"least": 0.48, "greatest": 1.11}}, "their_moment_within_spheres_in_the_crystal_μB": {"Co": 0.84}}, "ground_state": {"method": "r²SCAN", "program": "dft", "energy_above_hull_meV_per_atom": 15, "magnetic_order": "antiferromagnetic"}, "notes_on_the_results": {"notes": ["Another cut of this face gives 2.93 J/m², as the mean of its two sides.", "The remaining notes are on the crystal's structure and ground state.", "In its magnetic order, a distortion strains the crystal by up to 1.0% and shifts atoms by up to 0.02 Å, which is averaged out in the structure that is given."]}, "run_times": {"this_property": ["The learned potential PET-OMat, first guess at the structure, which DFT may not use (40 atoms): 9 s on 4 vCPUs (AMD EPYC).", "The learned potential PET-OMat, screening and relaxations of candidate slabs, 3 runs (at most 96 atoms): from 95 s (1 face) to 4.0 min (3 faces) on 16 vCPUs (AMD EPYC), summing to 7.7 min.", "r²SCAN relaxation in a fixed cell, 6 runs (spin-polarised, cell with vacuum): from 2.5 min (40 atoms, 39 k-points, 5 steps) to 20 min (80 atoms, 26 k-points, 10 steps) on 16 vCPUs (AMD EPYC), summing to 70 min.", "r²SCAN single point, 9 runs (spin-polarised): from 2.2 min (40 atoms, 95 k-points, cell with vacuum) to 16 min (80 atoms, 57 k-points, cell with vacuum) on 16 vCPUs (AMD EPYC), summing to 70 min.", "Together these used 39 vCPU-hours.", "These runs were for 6 cuts of its faces together."]}}